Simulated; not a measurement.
{"formula": "C9H14GdN3O10", "space_group": "P-1", "property": "Bader charges", "method": {"name": "r²SCAN+rVV10, with Bader's analysis of the density", "program": "our DFT code", "known_error": "In our tests on over 100 crystals, our DFT code's and VASP's mean charges of an element differed by 0.01 e in the median, and by about 0.3 e at most, in perchlorates, where our DFT code's match a calculation with all the electrons."}, "notes": ["Sites are numbered by element in the order of the structure's list, and are given only where an element's atoms differ by 0.05 e or more.", "A Bader charge is not an oxidation state: in a salt it's usually smaller, and in an alloy it also counts how the atoms share the space.", "Our own script averages the atoms' charges, and gives any maximum of the density on a bond between two like atoms of a non-metal or metalloid to those atoms.", "The remaining notes are on the crystal's structure and ground state.", "The gap in r²SCAN+rVV10 is typically 20 to 30% too narrow, by our tests.", "r²SCAN+rVV10 can choose the wrong magnetic order, or give one to a crystal that really has none."], "caution": "The crystal's structure or ground state is in some doubt; see the notes after the results.", "structure": {"cell": {"a": 8.143, "b": 8.801, "c": 10.502, "alpha": 82.21, "beta": 71.88, "gamma": 71.24}, "sites": [["N", "2i", 0.2106, 0.2309, 0.0767], ["N", "2i", 0.2226, 0.119, 0.2907], ["N", "2i", 0.2812, 0.3666, 0.2179], ["H", "2i", 0.0644, 0.5767, 0.3893], ["H", "2i", 0.0882, 0.6985, 0.2434], ["H", "2i", 0.0804, 0.1548, 0.9693], ["H", "2i", 0.1259, 0.3401, 0.9111], ["H", "2i", 0.252, 0.7756, 0.7659], ["H", "2i", 0.2443, 0.8506, 0.9915], ["H", "2i", 0.2633, 0.6591, 0.6563], ["H", "2i", 0.2826, 0.6707, 0.966], ["H", "2i", 0.2783, 0.4084, 0.5552], ["H", "2i", 0.4088, 0.5444, 0.1545], ["H", "2i", 0.4167, 0.4524, 0.3137], ["H", "2i", 0.4193, 0.0163, 0.8944], ["H", "2i", 0.4229, 0.3956, 0.6244], ["H", "2i", 0.4532, 0.1984, 0.8183], ["Gd", "2i", 0.2483, 0.9887, 0.5115], ["C", "2i", 0.1604, 0.6301, 0.3147], ["C", "2i", 0.1805, 0.2188, 0.949], ["C", "2i", 0.1943, 0.7476, 0.3856], ["C", "2i", 0.2102, 0.0993, 0.1691], ["C", "2i", 0.2558, 0.3623, 0.0948], ["C", "2i", 0.253, 0.2502, 0.3166], ["C", "2i", 0.3198, 0.0902, 0.7283], ["C", "2i", 0.3302, 0.5007, 0.2479], ["C", "2i", 0.3551, 0.1308, 0.8491], ["O", "2i", 0.0602, 0.8569, 0.4507], ["O", "2i", 0.1626, 0.1003, 0.7293], ["O", "2i", 0.1983, 0.9749, 0.1374], ["O", "2i", 0.2503, 0.7701, 0.6732], ["O", "2i", 0.2605, 0.2645, 0.4323], ["O", "2i", 0.2718, 0.4685, 0.0076], ["O", "2i", 0.2926, 0.773, 0.9212], ["O", "2i", 0.2989, 0.4553, 0.6253], ["O", "2i", 0.3512, 0.7404, 0.3853], ["O", "2i", 0.451, 0.039, 0.624]], "relaxed_in": "r²SCAN+rVV10", "starting_structure": "a measured one from the Crystallography Open Database"}, "values": {"mean_charges_e": {"N": -1.32, "H": 0.32, "Gd": 2.28, "C": 1.1, "O": -1.27}, "charges_of_unlike_sites_e": {"N1": -1.28, "N2": -1.37, "N3": -1.3, "H1": 0.05, "H2": 0.12, "H3": 0.09, "H4": 0.08, "H5": 0.65, "H6": 0.63, "H7": 0.65, "H8": 0.63, "H9": 0.61, "H10": 0.09, "H11": 0.07, "H12": 0.05, "H13": 0.63, "H14": 0.09, "C1": -0.01, "C2": 0.36, "C3": 1.69, "C4": 1.95, "C5": 1.97, "C6": 1.94, "C7": 1.68, "C8": 0.36, "C9": 0.0, "O1": -1.3, "O2": -1.26, "O3": -1.25, "O4": -1.29, "O5": -1.27, "O6": -1.25, "O7": -1.25, "O8": -1.24, "O9": -1.28, "O10": -1.31}, "mean_basin_volumes_Å3": {"N": 12.1, "H": 4.3, "Gd": 13.9, "C": 6.0, "O": 16.8}}, "ground_state": {"method": "r²SCAN+rVV10", "program": "our DFT code", "energy_above_hull_meV_per_atom": 104, "magnetic_order": "ferromagnetic", "kind_of_order_is_decided_in_this_method": false}, "notes_on_the_results": {"notes": ["The remaining notes are on the crystal's structure and ground state.", "The magnetic order is undecided, since the lowest states are too close to rank with confidence."]}, "run_times": {"this_property": ["Our DFT code, r²SCAN+rVV10 single point with Bader charges (74 atoms, 80 k-points, spin-polarised): 4.5 min on 16 vCPUs (AMD EPYC)."]}}